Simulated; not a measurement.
{"formula": "Sn6NbOF15", "space_group": "Cc", "property": "Mössbauer parameters", "of": {"nucleus": "119Sn"}, "method": {"name": "r²SCAN", "program": "dft", "known_error": "In our tests its isomer shifts missed 27 measured ones by 0.12 mm/s on average, and its splittings were typically a quarter off, and too large for tin(II)."}, "notes": ["The parameters are for atoms at rest. Velocities are for the γ ray of 23.87 keV. The splitting has the sign of eQVzz, for the excited level's tabulated quadrupole moment Q of −132 mb (Stone, IAEA, INDC(NDS)-0833, 2021). A site's number counts its element's sites in the structure's order.", "The isomer shift is against CaSnO₃ or SnO₂, from the density at the nucleus by a straight line that is fitted to the measured shifts of 27 sites. How well it ranks similar crystals hasn't been tested.", "Spin–orbit coupling is left out, which can move the gradients at and beside Sn. In our tests it moved some heavy elements' by next to nothing, and Bi's in Bi₂Se₃ by over half.", "The remaining notes are on the crystal's structure and ground state.", "In a wide-gap oxide of Ti, V, Nb, Ta, Mo or W, the gap in r²SCAN is typically 0 to 15% below the measured edge of absorption, by our tests."], "caution": "The crystal's structure or ground state is in some doubt; see the notes after the results.", "values": {"sites": {"Sn1": {"isomer_shift_mm_per_s": 3.76, "quadrupole_splitting_mm_per_s": 1.55, "Vzz_1e21_V_per_m2": -18.6, "asymmetry": 0.14, "Vzz_axis": "at 40° to its shortest bond (to F)"}, "Sn2": {"isomer_shift_mm_per_s": 3.58, "quadrupole_splitting_mm_per_s": 1.92, "Vzz_1e21_V_per_m2": -22.7, "asymmetry": 0.32, "Vzz_axis": "at 42° to its shortest bond (to F)"}, "Sn3": {"isomer_shift_mm_per_s": 3.48, "quadrupole_splitting_mm_per_s": 1.72, "Vzz_1e21_V_per_m2": -20.6, "asymmetry": 0.21, "Vzz_axis": "at 41° to its shortest bond (to F)"}, "Sn4": {"isomer_shift_mm_per_s": 3.48, "quadrupole_splitting_mm_per_s": 1.87, "Vzz_1e21_V_per_m2": -22.4, "asymmetry": 0.19, "Vzz_axis": "at 40° to its shortest bond (to F)"}, "Sn5": {"isomer_shift_mm_per_s": 3.56, "quadrupole_splitting_mm_per_s": 2.04, "Vzz_1e21_V_per_m2": -24.1, "asymmetry": 0.35, "Vzz_axis": "at 40° to its shortest bond (to F)"}, "Sn6": {"isomer_shift_mm_per_s": 3.82, "quadrupole_splitting_mm_per_s": 1.51, "Vzz_1e21_V_per_m2": -18.1, "asymmetry": 0.13, "Vzz_axis": "at 41° to its shortest bond (to F)"}}, "mean_isomer_shift_mm_per_s": 3.61}, "structure": {"cell": {"a": 18.792, "b": 7.964, "c": 10.87, "beta": 91.12}, "sites": [["Sn", "4a", 0, 0.0779, 0], ["Sn", "4a", 0.0583, 0.4109, 0.3465], ["Sn", "4a", 0.1312, 0.1834, 0.7263], ["Sn", "4a", 0.2818, 0.181, 0.4032], ["Sn", "4a", 0.3546, 0.4112, 0.7801], ["Sn", "4a", 0.4129, 0.0786, 0.128], ["Nb", "4a", 0.202, 0.3297, 0.0523], ["O", "4a", 0.1503, 0.3388, 0.9137], ["F", "4a", 0.0416, 0.3487, 0.7582], ["F", "4a", 0.0556, 0.1317, 0.5728], ["F", "4a", 0.0723, 0.0241, 0.8366], ["F", "4a", 0.1471, 0.5023, 0.1354], ["F", "4a", 0.1473, 0.1631, 0.1375], ["F", "4a", 0.2706, 0.4986, 0.5074], ["F", "4a", 0.2647, 0.3367, 0.2158], ["F", "4a", 0.2676, 0.1581, 0.001], ["F", "4a", 0.3399, 0.0224, 0.2927], ["F", "4a", 0.3573, 0.1324, 0.5543], ["F", "4a", 0.3699, 0.3478, 0.3676], ["F", "4a", 0.4234, 0.4953, 0.1529], ["F", "4a", 0.4452, 0.3796, 0.9035], ["F", "4a", 0.4666, 0.1215, 0.7249], ["F", "4a", 0.4905, 0.004, 0.4768]], "relaxed_in": "r²SCAN", "starting_structure": "a calculated one from the Alexandria database"}, "ground_state": {"method": "r²SCAN", "program": "dft", "energy_above_hull_meV_per_atom": 0, "magnetic_order": "none"}, "notes_on_the_results": {"notes": ["By Löwdin's projections, Sn2's valence shell holds 1.79 s and 1.07 p electrons, of which the p orbital along the axis of Vzz holds 0.50 electrons, and the two across it 0.28 each on average; Sn4's valence shell holds 1.77 s and 1.11 p electrons, of which the p orbital along the axis of Vzz holds 0.52 electrons, and the two across it 0.29 each on average; Sn5's valence shell holds 1.79 s and 1.07 p electrons, of which the p orbital along the axis of Vzz holds 0.51 electrons, and the two across it 0.28 each on average. These counts move charge from anions to cations, so they compare only between sites with like neighbours, and to about 0.03 electron. In our tests such counts followed large changes of a gradient, but not always those of about 10%. In a few test crystals an s electron was worth about +3.6 mm/s of shift, and a p electron −0.4.", "The remaining notes are on the crystal's structure and ground state.", "The crystal's relaxation moved far from the starting structure."]}, "run_times": {"this_property": ["r²SCAN single point with electric field gradients (46 atoms, 50 k-points): 68 s on 16 vCPUs (Intel Xeon).", "r²SCAN single point (46 atoms, 50 k-points): 2.0 min on 16 vCPUs (Intel Xeon).", "Together these used 51 vCPU-minutes."]}}